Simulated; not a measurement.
{"series": "Loss of X from SiX2 as a radical, in the gas", "what_changes": "the ligand X", "about": "These values are gathered from the members' own records, and the series may have further members that aren't given here. A pair of members is compared in the methods that have both. The methods disagree on it if two put it in opposite orders, each by more than any stated margin, and it's otherwise too close to tell if one is within that margin. Signs are counted likewise. A percentage is null where the mean size is within the margin. Agreement between methods doesn't show that they're right.", "quantities": [{"quantity": "the reaction's enthalpy at 298 K, in kJ/mol", "methods_and_checks": ["Single points, in Gaussian bases, on PBE0-D3(BJ) structures, with shared vibrational and spin–orbit terms. CCSD(T) is in a triple-zeta basis, with MP2's correction to quadruple zeta. A member may never have been made. The check that follows covers only the members that are marked as within it. On 36 measured main-group bond enthalpies (nearly all to H, halogens or alkyls, and none of them to Ga or In), ωB97M-V is off by a mean of 10 kJ/mol (3.1%), and passes the marks that were set beforehand."], "members": [{"member": "SiH2 (X = H)", "note": "It's within the check.", "ωB97M-V": 324.1, "PBE0-D3(BJ)": 305.2, "r²SCAN-D4": 309.8, "ωB97M(2)": 321.6, "CCSD(T)": 318.8}, {"member": "SiMe2 (X = Me)", "note": "It's within the check.", "ωB97M-V": 317.3, "PBE0-D3(BJ)": 301.6, "r²SCAN-D4": 287.3, "ωB97M(2)": 315.6, "CCSD(T)": 306.0}, {"member": "SiEt2 (X = Et)", "note": "It's within the check.", "ωB97M-V": 299.4, "PBE0-D3(BJ)": 281.9, "r²SCAN-D4": 267.1, "ωB97M(2)": 299.4, "CCSD(T)": 291.4}, {"member": "SiF2 (X = F)", "note": "It's within the check.", "ωB97M-V": 647.5, "PBE0-D3(BJ)": 621.4, "r²SCAN-D4": 633.5, "ωB97M(2)": 642.7, "CCSD(T)": 640.8}, {"member": "SiCl2 (X = Cl)", "note": "It's within the check.", "ωB97M-V": 443.6, "PBE0-D3(BJ)": 430.3, "r²SCAN-D4": 433.2, "ωB97M(2)": 436.3, "CCSD(T)": 425.9}, {"member": "SiBr2 (X = Br)", "note": "It's within the check.", "ωB97M-V": 359.3, "PBE0-D3(BJ)": 358.7, "r²SCAN-D4": 361.6, "ωB97M(2)": 363.2, "CCSD(T)": 354.9}, {"member": "SiI2 (X = I)", "note": "It's within the check.", "ωB97M-V": 265.2, "PBE0-D3(BJ)": 272.4, "r²SCAN-D4": 270.0, "ωB97M(2)": 273.3, "CCSD(T)": 266.1}, {"member": "Si(NMe2)2 (X = NMe2, dimethylamido)", "ωB97M-V": 352.9, "PBE0-D3(BJ)": 331.5, "r²SCAN-D4": 319.8, "ωB97M(2)": 355.6, "CCSD(T)": 348.5}, {"member": "Si(OH)2 (X = OH, hydroxo)", "ωB97M-V": 530.0, "PBE0-D3(BJ)": 507.0, "r²SCAN-D4": 510.4, "ωB97M(2)": 529.7, "CCSD(T)": 523.0}], "agreement": {"margin": 4.0, "all methods": {"on_each_member's_sign": {"agree": 9, "disagree": 0}, "on_each_pair's_order": {"agree": 34, "disagree": 0, "too_close_to_tell": 2}}, "PBE0-D3(BJ) against ωB97M-V": {"on_each_member's_sign": {"agree": 9, "disagree": 0}, "on_each_pair's_order": {"agree": 35, "disagree": 0, "too_close_to_tell": 1}, "mean_difference": -14.4, "mean_absolute_difference_as_percent_of_the_mean_size": 4.1, "mean_absolute_difference_in_changes_between_members_as_percent_of_their_mean_size": 8.8}, "r²SCAN-D4 against ωB97M-V": {"on_each_member's_sign": {"agree": 9, "disagree": 0}, "on_each_pair's_order": {"agree": 35, "disagree": 0, "too_close_to_tell": 1}, "mean_difference": -16.3, "mean_absolute_difference_as_percent_of_the_mean_size": 4.5, "mean_absolute_difference_in_changes_between_members_as_percent_of_their_mean_size": 12.0}, "ωB97M(2) against ωB97M-V": {"on_each_member's_sign": {"agree": 9, "disagree": 0}, "on_each_pair's_order": {"agree": 36, "disagree": 0}, "mean_difference": -0.211, "mean_absolute_difference_as_percent_of_the_mean_size": 0.9, "mean_absolute_difference_in_changes_between_members_as_percent_of_their_mean_size": 4.0}, "CCSD(T) against ωB97M-V": {"on_each_member's_sign": {"agree": 9, "disagree": 0}, "on_each_pair's_order": {"agree": 36, "disagree": 0}, "mean_difference": -7.1, "mean_absolute_difference_as_percent_of_the_mean_size": 1.9, "mean_absolute_difference_in_changes_between_members_as_percent_of_their_mean_size": 4.1}}}, {"quantity": "the length of the bond that breaks, in Å", "methods_and_checks": ["Relaxed in PBE0-D3(BJ), in the DFT code. On 33 measured gas-phase bond lengths, PBE0-D3(BJ) is off by a mean of 0.009 Å (0.5%), and passes the marks that were set beforehand."], "members": [{"member": "SiH2 (X = H)", "PBE0-D3(BJ)": 1.525}, {"member": "SiMe2 (X = Me)", "PBE0-D3(BJ)": 1.896}, {"member": "SiEt2 (X = Et)", "PBE0-D3(BJ)": 1.899}, {"member": "SiF2 (X = F)", "PBE0-D3(BJ)": 1.602}, {"member": "SiCl2 (X = Cl)", "PBE0-D3(BJ)": 2.078}, {"member": "SiBr2 (X = Br)", "PBE0-D3(BJ)": 2.246}, {"member": "SiI2 (X = I)", "PBE0-D3(BJ)": 2.475}, {"member": "Si(NMe2)2 (X = NMe2, dimethylamido)", "PBE0-D3(BJ)": 1.73}, {"member": "Si(OH)2 (X = OH, hydroxo)", "PBE0-D3(BJ)": 1.663}]}]}